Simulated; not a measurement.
{"formula": "C14H11NO", "space_group": "P2_1", "property": "band gap", "method": {"name": "HSE06, without phonons or spin–orbit coupling, but for the values that name the coupling", "program": "dft", "known_error": ""}, "notes": ["Coordinates of k are in the reciprocal axes of the conventional cell."], "structure": {"cell": {"a": 5.377, "b": 8.282, "c": 11.838, "beta": 91.01}, "sites": [["C", "2a", 0.0325, 0, 0.1655], ["C", "2a", 0.0196, 0.2108, 0.8488], ["C", "2a", 0.0636, 0.5511, 0.1748], ["C", "2a", 0.0739, 0.4797, 0.4206], ["C", "2a", 0.0918, 0.459, 0.5367], ["C", "2a", 0.1177, 0.8455, 0.1872], ["C", "2a", 0.1961, 0.5218, 0.8918], ["C", "2a", 0.242, 0.4405, 0.2266], ["C", "2a", 0.2457, 0.2337, 0.9079], ["C", "2a", 0.2555, 0.4159, 0.3502], ["C", "2a", 0.2902, 0.3728, 0.584], ["C", "2a", 0.3327, 0.3868, 0.929], ["C", "2a", 0.453, 0.3288, 0.3982], ["C", "2a", 0.4698, 0.3068, 0.5145], ["H", "2a", 0.0491, 0.011, 0.4099], ["H", "2a", 0.0811, 0.0474, 0.6153], ["H", "2a", 0.139, 0.1043, 0.1933], ["H", "2a", 0.181, 0.7549, 0.8836], ["H", "2a", 0.2918, 0.8273, 0.233], ["H", "2a", 0.3031, 0.3566, 0.6749], ["H", "2a", 0.3525, 0.1304, 0.937], ["H", "2a", 0.4056, 0.4047, 0.1798], ["H", "2a", 0.3764, 0.738, 0.4498], ["H", "2a", 0.4051, 0.7787, 0.6558], ["H", "2a", 0.5084, 0.4048, 0.9733], ["O", "2a", 0.293, 0.667, 0.9131], ["N", "2a", 0.0075, 0.906, 0.8345]], "relaxed_in": "r²SCAN+rVV10", "starting_structure": "a measured one from the Crystallography Open Database"}, "values": {"band_gap_eV": 3.64, "gap_type": "indirect, but nearly direct", "valence_top_at": "zone-boundary point k = (0.5, 0, −0.5)", "conduction_bottom_at": "Γ", "least_direct_gap_eV": 3.67, "least_direct_gap_at": "zone-boundary point k = (0, 0, 0.5)", "band_gap_with_spin_orbit_eV": 3.64}, "ground_state": {"method": "r²SCAN+rVV10", "program": "dft", "energy_above_hull_meV_per_atom": 241, "band_gap_eV": 2.89, "magnetic_order": "none"}, "notes_on_the_results": {"notes": ["Spin–orbit coupling doesn't change the gap in r²SCAN on this structure, and so is taken not to change HSE06's."]}, "run_times": {"this_property": ["HSE06 single point with band energies (54 atoms, 24 k-points, bands at 5 k-points): 32 s on 32 vCPUs (AMD EPYC).", "r²SCAN single point, 2 runs (54 atoms): 8 s (24 k-points) and 16 s (72 k-points) on 16 vCPUs (AMD EPYC).", "r²SCAN single point with band energies, 2 runs (54 atoms, 24 k-points): 12 s (bands at 27 k-points) and 36 s (bands at 54 k-points) on 16 vCPUs.", "r²SCAN+SOC single point with band energies (54 atoms, 24 k-points, with a search for the band edges over many further k-points): 85 s on 16 vCPUs (AMD EPYC).", "Together these used 59 vCPU-minutes.", "Of these, the runs added for a study of the band edges with spin–orbit coupling (methods run: r²SCAN, r²SCAN+SOC) used 42 vCPU-minutes.", "A calculation may also rest on runs that weren't added for it."]}}